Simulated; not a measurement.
{"formula": "BaAl4O7", "space_group": "C2/c", "property": "surface energy and band edges", "of": {"face": "(3 1 -1)", "termination": "O (out of AlO), with half a plane of O at 0.51 Å, Al (out of AlO) at 1.03 Å and O at 1.41 Å beneath it as cut"}, "method": {"name": "r²SCAN on a slab, with HSE06 for the band edges that are marked so", "program": "dft", "known_error": "In our tests on ten faces, ionisation energies were on average 0.4 eV off in HSE06 and 0.8 in r²SCAN, and up to 1.1 and 1.7 too low (MgO), and seven faces' affinities 0.3 and 0.4 eV off on average, and up to 0.9 and 1.2; the surface energy is untested."}, "notes": ["The band edges are the crystal's own, and leave out the face's states in the gap.", "The cut isn't flat, but goes round some atoms.", "The slab is bare and stoichiometric. A learned potential (PET-OMat) chose its cut and starting positions, from which r²SCAN relaxed it, with its middle held. A reconstruction may have been missed.", "The remaining notes are on the crystal's structure and ground state.", "The gap in r²SCAN is typically 20 to 30% too narrow, by our tests."], "caution": "Some of these results are doubtful; see the notes after them.", "structure": {"cell": {"a": 13.201, "b": 9.247, "c": 5.614, "beta": 104.46}, "sites": [["Ba", "4e", 0, 0.1977, 0.25], ["Al", "8f", 0.1239, 0.4351, 0.7849], ["Al", "8f", 0.1736, 0.085, 0.7943], ["O", "4e", 0, 0.4934, 0.25], ["O", "8f", 0.1246, 0.0287, 0.0413], ["O", "8f", 0.1336, 0.2582, 0.6976], ["O", "8f", 0.1878, 0.4488, 0.1092]], "relaxed_in": "r²SCAN", "starting_structure": "a guess, made by putting other elements into another crystal's structure, and relaxing or resizing it with learned potentials", "slab": {"atoms": 120, "thickness_A": 17.8, "surface_cell": {"a": 8.83, "b": 10.82, "gamma": 102.4}}}, "values": {"surface_energy_J_per_m2": 1.23, "ionisation_energy_eV": 7.09, "electron_affinity_eV": 2.74, "ionisation_energy_hse06_eV": 7.9, "electron_affinity_hse06_eV": 2.48, "gap_at_face_eV": 3.73, "filled_surface_states_above_valence_top_eV": 0.62, "tensile_surface_stress_averaged_over_directions_N_per_m": 0.9, "outer_atoms_move_out_from_slab_middle_A": {"O": -0.87}}, "ground_state": {"method": "r²SCAN", "program": "dft", "energy_above_hull_meV_per_atom": 17, "magnetic_order": "none"}, "notes_on_the_results": {"notes": ["Relaxing forms new Al–O bonds of 1.75 Å in place of severed ones.", "It moves O atoms by up to 1.3 Å, so the values are of a face that has rearranged, and may no longer end as it was cut.", "The surface stress isn't converged with thickness: a thinner slab gives 0.5 N/m.", "The cut breaks 6.4 Al–O (1.73 to 1.80 Å) and 6.4 Ba–O (2.74 to 2.90 Å) bonds per nm², besides 4.3 Ba–O (3.62 Å) contacts, for the two new faces together."]}, "run_times": {"this_property": ["The learned potential PET-OMat, first guess at the structure, which DFT may not use (24 atoms): 10 s on 4 vCPUs (AMD EPYC).", "The learned potential PET-OMat, screening and relaxations of candidate slabs, 3 runs (at most 128 atoms): from 3.2 min (1 face) to 18 min (16 faces) on 16 vCPUs (AMD EPYC), summing to 24 min.", "r²SCAN relaxation in a fixed cell, 6 runs (cell with vacuum): from 16 s (48 atoms, 6 k-points, 5 steps) to 64 s (120 atoms, 4 k-points, 8 steps) on 16 vCPUs (AMD EPYC), summing to 3.0 min.", "r²SCAN single point, 9 runs (cell with vacuum): from 11 s (48 atoms, 12 k-points) to 40 s (120 atoms, 6 k-points) on 16 vCPUs (AMD EPYC), summing to 2.9 min.", "r²SCAN single point, 3 runs (24 atoms): from 15 s (45 k-points) to 20 s (42 k-points) on 4 vCPUs (AMD EPYC), summing to 54 s.", "r²SCAN single point with band energies, 3 runs (cell with vacuum): from 41 s (72 atoms, 12 k-points, bands at 29 k-points) to 81 s (120 atoms, 6 k-points, bands at 17 k-points) on 16 vCPUs (AMD EPYC), summing to 3.0 min.", "r²SCAN single point with band energies, 2 runs (24 atoms, bands at 1 k-point): 9 s (18 k-points) and 10 s (36 k-points) on 4 vCPUs (AMD EPYC).", "HSE06 single point with band energies (24 atoms, 18 k-points, bands at 3 k-points): 14 s on 16 vCPUs (AMD EPYC).", "HSE06 single point, 3 runs (cell with vacuum): from 37 s (48 atoms, 6 k-points) to 86 s (72 atoms, 4 k-points) on 16 vCPUs (AMD EPYC), summing to 2.7 min.", "Together these used 9.8 vCPU-hours.", "These runs were for 3 cuts of its faces together."]}}